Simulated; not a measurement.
{"formula": "Ce4Ge5Si2", "space_group": "P2/m", "property": "magnetic ground state among collinear orders", "method": {"name": "r²SCAN", "program": "dft", "known_error": "On compounds of Ce, Yb and the actinides in our tests, it told rightly whether a magnet has a net moment or is an antiferromagnet in 29 of 41, and gave moments to 30 of 43 that have no magnetic order. Its competing phases and elements may have used any of our builds. Put on one zero, their energies agreed within 0.13 meV per atom in nine of ten, but about one magnetic run in fifty ended in another state."}, "notes": ["The moments are spins alone, and a site's is that within a sphere whose radius is about 0.4 of its atom's shortest bond.", "A label such as Ce1 counts that element's sites, in the structure's order.", "r²SCAN leaves the 4f electron of trivalent Ce at the Fermi level, which can make an insulator a metal. A partly filled 4f shell has several states in r²SCAN, and a calculation can end in one that is up to 0.1 eV per atom above the lowest.", "r²SCAN can give a metal moments that are too large, or that the real one lacks, and can choose the wrong order.", "The moment on Ce is the spin alone, without the orbital moment, which opposes the spin and is usually larger."], "caution": "Some of these results are doubtful; see the notes after them.", "values": {"magnetic_order": "antiferromagnetic", "kind_of_order_is_decided_in_this_method": false, "net_moment_μB_per_formula_unit": 0.0, "site_moments_μB": {"Ce1": [0.89, -0.89], "Ce2": [0.84, -0.84]}, "list_of_orders": [{"order": "the ground state's order (spins opposed in all of the Ce1–Ce2 pairs at 3.93 Å, all of the Ce2–Ce2 pairs at 3.93 Å, none of the Ce1–Ce2 pairs at 3.97 Å and all of the Ce1–Ce1 pairs at 4.34 Å)", "energy_meV_per_magnetic_atom": -6.7}, {"order": "spins opposed in all of the Ce1–Ce2 pairs at 3.93 Å, none of the Ce2–Ce2 pairs at 3.93 Å, none of the Ce1–Ce2 pairs at 3.97 Å and none of the Ce1–Ce1 pairs at 4.34 Å", "energy_meV_per_magnetic_atom": -4.1}, {"order": "spins opposed in none of the Ce1–Ce2 pairs at 3.93 Å, none of the Ce2–Ce2 pairs at 3.93 Å, all of the Ce1–Ce2 pairs at 3.97 Å and none of the Ce1–Ce1 pairs at 4.34 Å", "energy_meV_per_magnetic_atom": -4.0}, {"order": "parallel spins", "energy_meV_per_magnetic_atom": 0}]}, "structure": {"cell": {"a": 7.031, "b": 4.345, "c": 8.116, "beta": 90.31}, "sites": [["Ce", "2m", 0.2533, 0, 0.6201], ["Ce", "2m", 0.2661, 0, 0.1319], ["Ge", "1b", 0, 0.5, 0], ["Ge", "2n", 0.0633, 0.5, 0.3461], ["Ge", "2n", 0.3813, 0.5, 0.8766], ["Si", "2n", 0.4131, 0.5, 0.3752]], "relaxed_in": "r²SCAN", "starting_structure": "a calculated one from the Open Quantum Materials Database"}, "ground_state": {"method": "r²SCAN", "program": "dft", "energy_above_hull_meV_per_atom": 5}, "notes_on_the_results": {"notes": ["By their coarse meshes of k-points, the list's energies can be several meV off.", "The magnetic order is undecided, since the lowest states are too close to rank with confidence. One of them has a net moment of 1.8 μB per formula unit, and the values are for another. Spins are opposed in all of the Ce1–Ce2 pairs at 3.92 Å and in all of the Ce2–Ce2 pairs at 3.93 Å. The spins form (110) layers 1.9 Å apart, two up and two down.", "This is the lowest state found from 35 collinear starts. The list's distances and energies, per Ce, are from rougher runs with fewer k-points, on the structure relaxed from parallel spins. With the two compared states relaxed and with the full k-points, this state lies 6.5 meV per Ce below parallel spins. The list leaves out further states, from −3.5 up."]}}